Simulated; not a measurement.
{"formula": "Y3MgAl8", "space_group": "P3m1", "property": "electric field gradients and quadrupole couplings", "method": {"name": "r²SCAN", "program": "dft", "known_error": "In our tests on 74 crystals, 83 quadrupole couplings of various elements lay typically 10% from the measured ones, and within 25% four times in five, though small ones can be far off."}, "notes": ["The gradients are for atoms at rest. Vzz is the tensor's principal value of largest size. A coupling is the size of eQVzz/h, for the isotope's tabulated quadrupole moment Q (Stone, IAEA, INDC(NDS)-0833, 2021). A site's number counts its element's sites in the structure's order."], "caution": "Some of these results are doubtful; see the notes after them.", "structure": {"cell": {"a": 5.512, "c": 9.005}, "sites": [["Y", "1a", 0, 0, 0], ["Y", "1a", 0, 0, 0.3687], ["Y", "1b", "1/3", "2/3", 0.5068], ["Mg", "1b", "1/3", "2/3", 0.8764], ["Al", "1c", "2/3", "1/3", 0.442], ["Al", "1c", "2/3", "1/3", 0.9369], ["Al", "3d", 0.4971, 0.5029, 0.188], ["Al", "3d", 0.8371, 0.1629, 0.6906]], "relaxed_in": "r²SCAN", "starting_structure": "a calculated one from the Alexandria database"}, "values": {"sites": {"Y1": {"Vzz_1e21_V_per_m2": -1.32, "asymmetry": 0.0}, "Y2": {"Vzz_1e21_V_per_m2": 0.49, "asymmetry": 0.0}, "Y3": {"Vzz_1e21_V_per_m2": 0.8, "asymmetry": 0.0}, "Mg": {"Vzz_1e21_V_per_m2": -0.34, "asymmetry": 0.0, "isotope": "25Mg", "quadrupole_coupling_size_MHz": 1.62, "highest_NQR_line_MHz": 0.485}, "Al1": {"Vzz_1e21_V_per_m2": 1.71, "asymmetry": 0.0, "Vzz_axis": "along c", "isotope": "27Al", "quadrupole_coupling_size_MHz": 6.07, "highest_NQR_line_MHz": 1.82}, "Al2": {"Vzz_1e21_V_per_m2": 0.79, "asymmetry": 0.0, "Vzz_axis": "along c", "isotope": "27Al", "quadrupole_coupling_size_MHz": 2.79, "highest_NQR_line_MHz": 0.837}, "Al3": {"Vzz_1e21_V_per_m2": -1.27, "asymmetry": 0.64, "Vzz_axis": "at right angles to c", "isotope": "27Al", "quadrupole_coupling_size_MHz": 4.49, "highest_NQR_line_MHz": 1.26}, "Al4": {"Vzz_1e21_V_per_m2": -0.66, "asymmetry": 0.07, "Vzz_axis": "at 84° to its shortest bond (to Al)", "isotope": "27Al", "quadrupole_coupling_size_MHz": 2.35, "highest_NQR_line_MHz": 0.705}}}, "ground_state": {"method": "r²SCAN", "program": "dft", "energy_above_hull_meV_per_atom": 32, "magnetic_order": "none"}, "notes_on_the_results": {"notes": ["By Löwdin's projections, Al1's p orbital along the axis of Vzz holds 0.63 electrons, and the two across it 0.82 each on average; Al2's p orbital along the axis of Vzz holds 0.66 electrons, and the two across it 0.87 each on average; Al3's p orbital along the axis of Vzz holds 0.85 electrons, and the two across it 0.75 each on average. These counts move charge from anions to cations, so they compare only between sites with like neighbours, and to about 0.03 electron. In our tests such counts followed large changes of a gradient, but not always those of about 10%.", "At Y1, Y2, Y3 and Mg, a coarser mesh of k-points may change the gradient by up to a quarter, or by 0.04 × 10²¹ V/m² where it is small.", "The remaining notes are on the crystal's structure and ground state.", "Another structure of this formula, one from Alexandria in space group R3m, lies 9 meV per atom below the crystal."]}, "run_times": {"this_property": ["r²SCAN single point with electric field gradients (12 atoms, 972 k-points): 8 s on 16 vCPUs (Intel Xeon).", "r²SCAN single point with electric field gradients (12 atoms, 450 k-points): 18 s on 4 vCPUs (Intel Xeon).", "r²SCAN single point (12 atoms, 450 k-points): 35 s on 4 vCPUs (Intel Xeon).", "Together these used 5.7 vCPU-minutes."]}}